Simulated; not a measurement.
{"formula": "C6H13CdNO9", "space_group": "P2_1", "property": "band gap", "method": {"name": "HSE06, without phonons or spin–orbit coupling, but for the values that name the coupling", "program": "dft"}, "notes": ["HSE06's band edges were sought on its k-mesh, at points where the ground state's bands lie at or near their edges, and where its own levels pointed to a narrower gap. So a place that symmetry doesn't fix is usually taken from those bands, and is only rough.", "Coordinates of k are in the reciprocal axes of the conventional cell."], "values": {"band_gap_eV": 6.4, "gap_type": "indirect", "valence_top_at": "near k = (0.3, 0, −0.37)", "conduction_bottom_at": "Γ", "least_direct_gap_eV": 6.46, "least_direct_gap_at": "Γ", "band_gap_with_spin_orbit_eV": 6.39}, "structure": {"cell": {"a": 6.899, "b": 8.326, "c": 9.639, "beta": 110.02}, "sites": [["N", "2a", 0.0049, 0.0105, 0.2723], ["H", "2a", 0.0693, 0.049, 0.3814], ["H", "2a", 0.0688, 0.6069, 0.7899], ["H", "2a", 0.1218, 0.9736, 0.2374], ["H", "2a", 0.0998, 0.4185, 0.7343], ["H", "2a", 0.0879, 0.6998, 0.107], ["H", "2a", 0.1271, 0.5293, 0.3671], ["H", "2a", 0.1188, 0.7228, 0.5224], ["H", "2a", 0.2372, 0.3571, 0.3184], ["H", "2a", 0.2362, 0.7951, 0.674], ["H", "2a", 0.3723, 0.1692, 0.183], ["H", "2a", 0.441, -0.0078, 0.5755], ["H", "2a", 0.4617, 0.6822, 0.4472], ["H", "2a", 0.459, 0.5989, 0.6852], ["Cd", "2a", 0.4175, 0.8757, 0.0633], ["C", "2a", 0.032, 0.9457, 0.8492], ["C", "2a", 0.1669, 0.4732, 0.2778], ["C", "2a", 0.2988, 0.1877, 0.6431], ["C", "2a", 0.3166, 0.5804, 0.2348], ["C", "2a", 0.3748, 0.5017, 0.1102], ["C", "2a", 0.4902, 0.1079, 0.6293], ["O", "2a", 0.073, 0.0292, 0.9645], ["O", "2a", 0.155, 0.8388, 0.8349], ["O", "2a", 0.1301, 0.1477, 0.5476], ["O", "2a", 0.2183, 0.7321, 0.184], ["O", "2a", 0.2592, 0.7458, 0.5891], ["O", "2a", 0.311, 0.2927, 0.7405], ["O", "2a", 0.4082, 0.0696, 0.2407], ["O", "2a", 0.3812, 0.3518, 0.102], ["O", "2a", 0.4233, 0.592, 0.0218]], "relaxed_in": "r²SCAN+rVV10", "starting_structure": "a measured one from the Crystallography Open Database"}, "ground_state": {"method": "r²SCAN+rVV10", "program": "dft", "energy_above_hull_meV_per_atom": 82, "band_gap_eV": 5.14, "magnetic_order": "none"}, "notes_on_the_results": {"notes": ["The gap with spin–orbit coupling is HSE06's, less the 0.01 eV that the coupling takes from the gap in r²SCAN on this structure."], "on_the_method": {"known_error": "In our tests on 19 crystals other than halides to which it gave over 6 eV, HSE06 missed the measured gap, mostly an edge of absorption, by 0.65 eV on average, and was usually too narrow."}}, "run_times": {"this_property": ["HSE06 single point with band energies (60 atoms, 12 k-points, bands at 7 k-points): 46 s on 16 vCPUs (AMD EPYC).", "r²SCAN single point, 2 runs (60 atoms): 12 s (24 k-points) and 27 s (72 k-points) on 16 vCPUs (AMD EPYC).", "r²SCAN single point with band energies, 2 runs (60 atoms, 24 k-points): 19 s (bands at 24 k-points) and 43 s (bands at 74 k-points) on 16 vCPUs (AMD EPYC).", "r²SCAN+SOC single point with band energies (60 atoms, 24 k-points, with a search for the band edges over many further k-points): 2.5 min on 16 vCPUs (AMD EPYC).", "Together these used 80 vCPU-minutes.", "Of these, the runs added for a study of the band edges with spin–orbit coupling (methods run: r²SCAN, r²SCAN+SOC) used 67 vCPU-minutes.", "A calculation may also rest on runs that weren't added for it."]}}